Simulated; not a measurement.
{"formula": "Sr2RhPdGa4", "space_group": "Amm2", "property": "surface energy and work function", "of": {"face": "(0 0 1)", "terminations": ["Sr, with 2 Ga at 1.35 Å and Rh at 1.84 Å beneath it as cut", "Sr, with 2 Ga at 1.35 Å and Pd at 1.87 Å beneath it as cut"]}, "method": {"name": "r²SCAN on a slab", "program": "dft", "known_error": "In our r²SCAN tests, work functions were 0.2 eV too low on average and up to 0.7 (37 faces of 16 crystals), and five elements' mean surface energies within 21% of measurement; compounds' are untested."}, "notes": ["The surface stress is rough: in our test on one face of a metal, it went from 0.8 to 1.9 N/m with the mesh and the thickness.", "The cut breaks 26.0 Sr–Ga (3.56 to 3.58 Å), 6.5 Sr–Sr (3.85 Å), 3.2 Sr–Pd (3.04 Å) and 3.2 Sr–Rh (3.01 Å) bonds per nm², for the two new faces together.", "The slab's two sides differ, so its energy and stress are their means, and any pair of numbers is in the order of the terminations.", "The slab is bare and stoichiometric. A learned potential (PET-OMat) chose its cut and starting positions, from which r²SCAN relaxed it, with its middle held. A reconstruction may have been missed, and no other thickness was tried."], "values": {"mean_surface_energy_J_per_m2": 0.79, "work_function_eV": [2.25, 2.11], "mean_tensile_surface_stress_averaged_over_directions_N_per_m": 0.5, "outer_atoms_move_out_from_slab_middle_A": [{"Sr": -0.16}, {"Sr": -0.21}]}, "structure": {"cell": {"a": 7.337, "b": 4.198, "c": 11.173}, "sites": [["Sr", "2a", 0, 0, 0], ["Sr", "2b", 0.5, 0, 0.1048], ["Rh", "2a", 0, 0, 0.2693], ["Pd", "2b", 0.5, 0, 0.8327], ["Ga", "4c", 0.1872, 0, 0.7256], ["Ga", "4c", 0.3039, 0, 0.3793]], "relaxed_in": "r²SCAN", "starting_structure": "a calculated one from the Open Quantum Materials Database", "slab": {"atoms": 24, "thickness_A": 16.8, "surface_cell": {"a": 4.2, "b": 7.34, "gamma": 90.0}}}, "ground_state": {"method": "r²SCAN", "program": "dft", "energy_above_hull_meV_per_atom": 50, "magnetic_order": "none"}, "run_times": {"this_property": ["The learned potential PET-OMat, first guess at the structure, which DFT may not use (8 atoms): 8 s on 4 vCPUs (AMD EPYC).", "The learned potential PET-OMat, screening and relaxations of candidate slabs, 3 runs (at most 112 atoms): from 30 s (1 face) to 3.6 min (13 faces) on 16 vCPUs (AMD EPYC), summing to 5.0 min.", "r²SCAN relaxation in a fixed cell, 4 runs (cell with vacuum): from 20 s (16 atoms, 81 k-points, 5 steps) to 1.8 min (40 atoms, 20 k-points, 8 steps) on 16 vCPUs, summing to 4.1 min.", "r²SCAN single point, 8 runs: from 20 s (8 atoms, 1,521 k-points) to 1.8 min (40 atoms, 40 k-points, cell with vacuum) on 16 vCPUs, summing to 6.8 min.", "Together these used 4.3 vCPU-hours.", "These runs were for 4 cuts of its faces together."]}}